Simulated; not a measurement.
{"formula": "Eu3RuO7", "space_group": "Cmcm", "property": "Mössbauer parameters", "of": {"nucleus": "151Eu"}, "method": {"name": "r²SCAN", "program": "dft", "known_error": "In our tests its isomer shifts missed 26 measured ones by 1.3 mm/s on average, of a range of 14."}, "notes": ["The parameters are for atoms at rest. Velocities are for the γ ray of 21.54 keV. The coupling is eQVzz, for the ground level's tabulated quadrupole moment Q of +903 mb (Stone, IAEA, INDC(NDS)-0833, 2021). A site's number counts its element's sites in the structure's order.", "The isomer shift is against EuF₃, from the density at the nucleus by a straight line that is fitted to the measured shifts of 26 sites. It spreads the shifts of Eu(II) about half as widely again as they are measured. For Eu(III) it has held only in oxides and a fluoride. Beside Cl and Br, r²SCAN left that ion partly divalent, and its shift 4 mm/s too low. We haven't compared this nucleus's calculated couplings with measured ones.", "Spin–orbit coupling is left out, which can move the gradients at and beside Eu. In our tests it moved some heavy elements' by next to nothing, and Bi's in Bi₂Se₃ by over half.", "The gradients are those of the magnetic state, whose order, uneven filling of the orbitals or slight distortion can give a site a gradient or an asymmetry that the structure's symmetry forbids.", "The line was fitted to shifts from −13.6 to +0.8 mm/s, so one outside that range may be further off.", "The remaining notes are on the crystal's structure and ground state.", "r²SCAN puts Eu's filled 4f levels too high, which narrows the gap of a compound of divalent Eu or closes it, and its volume can be 5% too small. It also binds trivalent Eu too weakly, by about 0.6 eV for each Eu atom beyond its usual error, in our test against measurement.", "Beside the open 4f shell of trivalent Ce, Eu or Yb, the gap in r²SCAN usually opens at the 4f levels, and was 4 to 8 times too narrow in our tests on five oxides.", "r²SCAN can choose the wrong magnetic order, or give one to a crystal that really has none."], "caution": "The crystal's structure or ground state is in some doubt; see the notes after the results.", "values": {"sites": {"Eu1": {"isomer_shift_mm_per_s": 0.0, "quadrupole_coupling_mm_per_s": null}, "Eu2": {"isomer_shift_mm_per_s": 1.5, "quadrupole_coupling_mm_per_s": null}}, "mean_isomer_shift_mm_per_s": 1.0}, "structure": {"cell": {"a": 10.734, "b": 7.251, "c": 7.468}, "sites": [["Eu", "4a", 0, 0, 0], ["Eu", "8g", 0.2261, 0.3017, 0.25], ["Ru", "4b", 0, 0.5, 0], ["O", "4c", 0, 0.4172, 0.25], ["O", "8g", 0.1309, 0.0279, 0.25], ["O", "16h", 0.1263, 0.3118, 0.539]], "relaxed_in": "r²SCAN", "starting_structure": "a measured one from the Crystallography Open Database"}, "ground_state": {"method": "r²SCAN", "program": "dft", "energy_above_hull_meV_per_atom": 0, "magnetic_order": "antiferromagnetic"}, "notes_on_the_results": {"notes": ["At Eu1 the calculation gives a quadrupole coupling eQVzz of −23.49 mm/s, from Vzz = −18.7 along c and η = 0.81, with Vzz in 10²¹ V/m².", "At Eu2 the calculation gives a quadrupole coupling eQVzz of +17.67 mm/s, from Vzz = +14.1 at 49° to its shortest bond (to O) and η = 0.72, with Vzz in 10²¹ V/m².", "No quadrupole coupling is given as a value, since the f shell isn't half full, and this calculation can't be relied on for which of its orbitals are filled.", "No hyperfine field is given, since in our tests at Eu and Gd its contact part was 3 to 8 times the whole measured field.", "The remaining notes are on the crystal's structure and ground state.", "Its Eu has a moment of about 6 μB, which marks it as trivalent, or nearly so. The real trivalent ion has no moment in its ground state, since its orbital moment, which is left out here, cancels its spin. r²SCAN also puts its one empty majority-spin 4f level at or just above the Fermi level, which closes any real gap or makes it far too narrow.", "The ground state leaves out spin–orbit coupling, which is strong on Ru, and can change or remove the moments, and with them the order and any gap."]}, "run_times": {"this_property": ["r²SCAN single point with electric field gradients (44 atoms, 64 k-points, spin-polarised): 2.8 min on 16 vCPUs (AMD EPYC)."]}}